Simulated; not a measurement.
{"formula": "CuAg6", "space_group": "C2/m", "property": "electric field gradients and quadrupole couplings", "method": {"name": "r²SCAN", "program": "dft", "known_error": "In our tests on 74 crystals, 83 quadrupole couplings of various elements lay typically 10% from the measured ones, and within 25% four times in five, though small ones can be far off."}, "notes": ["The gradients are for atoms at rest. Vzz is the tensor's principal value of largest size. A coupling is the size of eQVzz/h, for the isotope's tabulated quadrupole moment Q (Stone, IAEA, INDC(NDS)-0833, 2021). A site's number counts its element's sites in the structure's order."], "caution": "Some of these results are doubtful; see the notes after them.", "structure": {"cell": {"a": 9.566, "b": 2.872, "c": 8.42, "beta": 93.98}, "sites": [["Cu", "2a", 0, 0, 0], ["Ag", "4i", 0.1396, 0, 0.5698], ["Ag", "4i", 0.299, 0, 0.1356], ["Ag", "4i", 0.4226, 0, 0.7297]], "relaxed_in": "r²SCAN", "starting_structure": "a calculated one from the Open Quantum Materials Database"}, "values": {"sites": {"Cu": {"Vzz_1e21_V_per_m2": -0.44, "asymmetry": 0.87, "Vzz_axis": "at 44° to its shortest bond (to Ag)", "isotope": "63Cu", "quadrupole_coupling_size_MHz": 2.36, "highest_NQR_line_MHz": 1.32}, "Ag1": {"Vzz_1e21_V_per_m2": -0.32, "asymmetry": 0.06}, "Ag2": {"Vzz_1e21_V_per_m2": 0.58, "asymmetry": 0.19}, "Ag3": {"Vzz_1e21_V_per_m2": -0.47, "asymmetry": 1.0}}}, "ground_state": {"method": "r²SCAN", "program": "dft", "energy_above_hull_meV_per_atom": 49, "magnetic_order": "none"}, "notes_on_the_results": {"notes": ["At Cu, a coarser mesh of k-points changes the gradient by 10%.", "By Löwdin's projections, Cu's d orbitals hold 9.85 electrons, and dxy + dx²−y² − (dxz + dyz)/2 − dz² is 0.00, with z along the axis of Vzz. These counts move charge from anions to cations, so they compare only between sites with like neighbours, and to about 0.03 electron. A positive imbalance makes Vzz more positive, but uneven p orbitals, which aren't counted, often outweigh it.", "At Ag1, Ag2 and Ag3, a coarser mesh of k-points may change the gradient by up to a quarter, or by 0.04 × 10²¹ V/m² where it is small.", "Where the asymmetry is near 1, Vzz's sign and axis say little.", "The remaining notes are on the crystal's structure and ground state.", "Another structure of this formula, one from OQMD in space group I4/mmm, lies 10 meV per atom below the crystal."]}, "run_times": {"this_property": ["r²SCAN single point with electric field gradients, 2 runs (7 atoms): 37 s (1,800 k-points) and 41 s (3,630 k-points) on 16 vCPUs (Intel Xeon).", "r²SCAN single point (7 atoms, 768 k-points): 81 s on 4 vCPUs (Intel Xeon).", "Together these used 26 vCPU-minutes."]}}